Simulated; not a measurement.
{"formula": "Sc5HfIn6", "space_group": "Immm", "property": "altermagnetism and spin splitting", "method": {"name": "r²SCAN", "program": "dft", "known_error": "Its classing of a given order agreed with a second analysis for all 137 antiferromagnets in our tests, so it is as sure as the calculated order and structure."}, "notes": ["The values leave out spin–orbit coupling.", "The remaining notes are on the crystal's structure and ground state.", "r²SCAN can give a metal moments that are too large, or that the real one lacks, and can choose the wrong order."], "caution": "The crystal's structure or ground state is in some doubt; see the notes after the results.", "structure": {"cell": {"a": 4.483, "b": 8.806, "c": 13.436}, "sites": [["Sc", "2a", 0, 0, 0], ["Sc", "4i", 0, 0, 0.3354], ["Sc", "4j", 0.5, 0, 0.1676], ["Hf", "2d", 0.5, 0, 0.5], ["In", "4h", 0, 0.2512, 0.5], ["In", "8l", 0, 0.2493, 0.1663]], "relaxed_in": "r²SCAN", "starting_structure": "a calculated one from the Alexandria database"}, "values": {"is_altermagnet": false, "largest_spin_moment_within_a_sphere_μB": 0.55}, "ground_state": {"method": "r²SCAN", "program": "dft", "energy_above_hull_meV_per_atom": 11, "magnetic_order": "antiferromagnetic", "kind_of_order_is_decided_in_this_method": false}, "notes_on_the_results": {"notes": ["In the calculated order, spins are parallel out to 3.18 Å, and opposed in all of the Hf–Sc1 pairs at 4.40 Å and in all of the Sc2–Sc3 pairs at 4.40 Å. An element's sites are numbered as they come in the structure. The real crystal's pattern can be another.", "It isn't an altermagnet, since a translation takes one spin's atoms to the other's, which makes the two spins' bands the same at every k-point. None of the orders that were searched is one.", "The remaining notes are on the crystal's structure and ground state.", "The magnetic order is undecided, since the lowest states are too close to rank with confidence."]}}